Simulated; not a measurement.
{"formula": "CuAl2Si2O7F2", "space_group": "Pnma", "property": "surface energy and band edges", "of": {"face": "(0 1 0)", "termination": "F, with Al at 0.26 Å beneath it as cut"}, "method": {"name": "r²SCAN on a slab, with HSE06 for the band edges that are marked so", "program": "dft", "known_error": "Magnets with a gap are untested, and on ten faces of other crystals ionisation energies were on average 0.8 eV too low in r²SCAN and 0.4 eV off in HSE06, and up to 1.7 and 1.1 too low."}, "notes": ["The slab was started in the crystal's magnetic order, and no other was tried at the face.", "The band edges are the crystal's own, and leave out the face's states in the gap.", "The moments are sizes, for each element's outermost atoms, however deep those lie. Each is within a sphere whose radius is about 0.4 of its atom's shortest bond, so a change in that bond at the face changes the value by that alone.", "The cut breaks 9.5 Al–F (1.81 Å) and 9.5 Al–O (1.91 Å) bonds per nm², for the two new faces together.", "The slab's atoms weren't shaken in DFT, so any distortion that orders the orbitals at the face may have been missed. In our tests with a U on six faces whose ions have a choice of orbitals, shaking lowered two surface energies, by 12 and 23%.", "The slab is bare and stoichiometric. A learned potential (PET-OMat) chose its cut and starting positions, from which r²SCAN relaxed it, with its middle held. A reconstruction may have been missed.", "The remaining notes are on the crystal's structure and ground state.", "r²SCAN can choose the wrong magnetic order, or give one to a crystal that really has none."], "caution": "Some of these results are doubtful; see the notes after them.", "values": {"surface_energy_J_per_m2": 0.91, "ionisation_energy_eV": 9.46, "electron_affinity_eV": 7.32, "ionisation_energy_hse06_eV": 10.84, "electron_affinity_hse06_eV": 6.19, "gap_at_face_eV": 2.03, "empty_surface_states_below_conduction_bottom_eV": 0.11, "tensile_surface_stress_averaged_over_directions_N_per_m": -0.3, "outer_atoms_move_out_from_slab_middle_A": {"F": 1.02}, "moment_within_spheres_of_topmost_atoms_μB": {"Cu": 0.7}, "their_moment_within_spheres_in_the_crystal_μB": {"Cu": 0.71}}, "structure": {"cell": {"a": 8.866, "b": 14.056, "c": 4.757}, "sites": [["Cu", "4c", 0.1449, 0.25, 0.1381], ["Al", "8d", 0.1312, 0.0498, 0.0957], ["Si", "8d", 0.0616, 0.6464, 0.4044], ["O", "4c", 0.4753, 0.25, 0.7564], ["O", "8d", 0.0134, 0.5582, 0.2001], ["O", "8d", 0.0343, 0.1438, 0.3043], ["O", "8d", 0.2425, 0.6464, 0.4666], ["F", "8d", 0.2463, 0.5316, 0.8952]], "relaxed_in": "r²SCAN", "starting_structure": "a calculated one from the Materials Project", "slab": {"atoms": 112, "thickness_A": 28.1, "surface_cell": {"a": 4.76, "b": 8.87, "gamma": 90.0}}}, "ground_state": {"method": "r²SCAN", "program": "dft", "energy_above_hull_meV_per_atom": 7, "magnetic_order": "antiferromagnetic"}, "notes_on_the_results": {"notes": ["Relaxing moves F atoms by up to 1.5 Å, so the values are of a face that has rearranged, and may no longer end as it was cut.", "The remaining notes are on the crystal's structure and ground state.", "Without a U, the gap in r²SCAN of a compound with moments on an open d shell can be several times too narrow."]}, "run_times": {"this_property": ["The learned potential PET-OMat, first guess at the structure, which DFT may not use (56 atoms): 8 s on 4 vCPUs (AMD EPYC).", "The learned potential PET-OMat, screening and relaxations of candidate slabs, 6 runs: from 10 s (at most 96 atoms) to 20 min (at most 200 atoms, 11 faces) on 16 vCPUs (Intel Xeon), summing to 34 min.", "r²SCAN relaxation in a fixed cell, 5 runs (spin-polarised, cell with vacuum): from 49 s (56 atoms, 8 k-points, 6 steps) to 9.5 min (168 atoms, 15 k-points, 5 steps) on 16 vCPUs (Intel Xeon), summing to 26 min.", "r²SCAN relaxation in a fixed cell, 2 runs (280 atoms, spin-polarised, cell with vacuum, 6 steps): 8.8 min (6 k-points) and 15 min (15 k-points) on 32 vCPUs (Intel Xeon).", "r²SCAN single point, 11 runs (spin-polarised): from 12 s (56 atoms, 6 k-points, cell with vacuum) to 19 min (168 atoms, 28 k-points, cell with vacuum) on 16 vCPUs, summing to 46 min.", "r²SCAN single point (280 atoms, 28 k-points, spin-polarised, cell with vacuum): 21 min on 32 vCPUs (Intel Xeon).", "r²SCAN single point with band energies, 3 runs (spin-polarised): from 12 s (56 atoms, 18 k-points, bands at 1 k-point) to 16 min (280 atoms, 8 k-points, bands at 14 k-points, cell with vacuum) on 16 vCPUs, summing to 20 min.", "r²SCAN single point with band energies (280 atoms, 28 k-points, bands at 14 k-points, spin-polarised, cell with vacuum): 23 min on 32 vCPUs (Intel Xeon).", "HSE06 single point with band energies (56 atoms, 18 k-points, bands at 5 k-points, spin-polarised): 1.7 min on 32 vCPUs (Intel Xeon).", "HSE06 single point, 2 runs (spin-polarised, cell with vacuum): 75 s (56 atoms, 6 k-points) and 40 min (168 atoms, 4 k-points) on 16 vCPUs.", "HSE06 single point (168 atoms, 6 k-points, spin-polarised, cell with vacuum): 28 min on 32 vCPUs (Intel Xeon).", "Together these used 97 vCPU-hours.", "These runs were for 3 cuts of its faces together."]}}